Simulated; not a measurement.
{"series": "A molecule breaks one of a surface atom's bonds (the etchant: HF; the proton's relay: none; the atom's end groups: Cl₂; the atom's bonds to the solid: 2; the earlier steps: 1 × HCl; the kind of bond: one to the solid)", "what_changes": "the surface and its site", "about": "These values are gathered from the members' own records, and the series may have further members that aren't given here. A pair of members is compared in the methods that have both. The methods disagree on it if two put it in opposite orders, each by more than any stated margin, and it's otherwise too close to tell if one is within that margin. Signs are counted likewise. A percentage is null where the mean size is within the margin. Agreement between methods doesn't show that they're right.", "quantities": [{"quantity": "the barrier from the lowest earlier minimum on the surface to the saddle, in eV", "methods_and_checks": ["Plane-wave PAW DFT on slabs in VASP 6.6.1, with no zero-point terms. A learned potential proposed the structures, r²SCAN+rVV10 converged them, and any other method is a single point on those. Where 17 saddles from the same search were set against experiments, mostly for small molecules on silicon and metals, r²SCAN+rVV10's energy from the gas was off by 0.38 eV on average (70% of their mean size), and too low in 16. Against seven measured activation energies of eliminations from silanes, halodisilanes and germanes in the gas, r²SCAN+rVV10 with zero-point terms was off by 0.18 eV on average (8%), and missed our mark on the changes between like reactions (0.28 eV off, or about 100% of their mean size). On those molecules ωB97M-V (7%) and CCSD(T) (5%) met our marks. The highest step of one atom's removal didn't predict the measured activation energies of eight whole etches of Si and SiO₂, and missed our mark. Three of those, all by halogens or their atoms, had a stage for which no path to a stable product was found, and the other five were off by 0.8 eV on average (about 80%). These checks, and any counts of repeated searches, are from calculations in our DFT code, another code. The quickest 26 of 28 steps that were searched afresh in both codes had the same sort of outcome, though in one a search found only a part of the path. Their r²SCAN+rVV10 barriers and other energies differed by a mean 0.018 eV (under 2%), and by at most 0.05 eV but for two reaction energies (0.13 and 0.28 eV), whose searches probably found different products. The other 2 weren't compared. RPBE has no dispersion term, so can put a state that dispersion binds, as it does a large adsorbed molecule, far too high. The methods' agreement is therefore also counted without it. A value “on a cluster” is a hybrid's on the slab, corrected to the named method on a cluster that is cut from it, and so isn't independent of that hybrid's."], "members": [{"member": "amorphous SiO₂ with 4.1 OH per nm²; site 1; (*O)₂SiCl₂; bond to *O (a back bond)", "note": "Its own record lists a doubt.", "r²SCAN+rVV10": 1.43, "CCSD(T) on a cluster": 1.66, "HSE06-D3(BJ)": 1.52, "rev-vdW-DF2": 1.34, "RPBE": 1.52, "ωB97M-V on a cluster": 1.53}, {"member": "α-cristobalite SiO₂(101) with 4.9 Cl per nm²; site 1; (*O)₂SiCl₂; bond to *O (a back bond)", "r²SCAN+rVV10": 1.36, "CCSD(T) on a cluster": 1.51, "HSE06-D3(BJ)": 1.39, "rev-vdW-DF2": 1.25, "RPBE": 1.37, "ωB97M-V on a cluster": 1.39}, {"member": "α-cristobalite SiO₂(101) with 4.9 single silanols per nm²; site 1; (*O)₂SiCl₂; bond to *O (a back bond)", "note": "Its own record lists a doubt.", "r²SCAN+rVV10": 1.71, "CCSD(T) on a cluster": 1.9, "HSE06-D3(BJ)": 1.77, "rev-vdW-DF2": 1.62, "RPBE": 1.75, "ωB97M-V on a cluster": 1.78}, {"member": "β-Si₃N₄(0001) with 6.0 Cl and 6.0 NH per nm²; site 1; (*N)₂SiCl₂; bond to *N (a back bond)", "note": "Its own record lists a doubt. It counts from an adsorbed form off the path, in which the gas lies 6.5 Å from the nearest of the surface's reacting atoms, and 0.56 eV of it in r²SCAN+rVV10 is only the rise from there to the path's start. In its product the site's dative bond has parted too. The last earlier step costs about 1 eV or more in r²SCAN+rVV10, and the values here include the relief of any strain that it left.", "r²SCAN+rVV10": 0.62, "HSE06-D3(BJ)": 0.83, "rev-vdW-DF2": 0.64, "RPBE": 1.12}], "agreement": {"margin": 0.03, "all methods but CCSD(T) on a cluster and RPBE and ωB97M-V on a cluster": {"on_each_member's_sign": {"agree": 4, "disagree": 0}, "on_each_pair's_order": {"agree": 6, "disagree": 0}}, "all methods": {"on_each_member's_sign": {"agree": 4, "disagree": 0}, "on_each_pair's_order": {"agree": 6, "disagree": 0}}, "HSE06-D3(BJ) against r²SCAN+rVV10": {"on_each_member's_sign": {"agree": 4, "disagree": 0}, "on_each_pair's_order": {"agree": 6, "disagree": 0}, "mean_difference": 0.0975, "mean_absolute_difference_as_percent_of_the_mean_size": 7.6, "mean_absolute_difference_in_changes_between_members_as_percent_of_their_mean_size": 17.1}, "rev-vdW-DF2 against r²SCAN+rVV10": {"on_each_member's_sign": {"agree": 4, "disagree": 0}, "on_each_pair's_order": {"agree": 6, "disagree": 0}, "mean_difference": -0.0675, "mean_absolute_difference_as_percent_of_the_mean_size": 6.1, "mean_absolute_difference_in_changes_between_members_as_percent_of_their_mean_size": 11.7}, "RPBE against r²SCAN+rVV10": {"on_each_member's_sign": {"agree": 4, "disagree": 0}, "on_each_pair's_order": {"agree": 6, "disagree": 0}, "mean_difference": 0.16, "mean_absolute_difference_as_percent_of_the_mean_size": 12.5, "mean_absolute_difference_in_changes_between_members_as_percent_of_their_mean_size": 45.5}, "CCSD(T) on a cluster against r²SCAN+rVV10": {"on_each_member's_sign": {"agree": 3, "disagree": 0}, "on_each_pair's_order": {"agree": 3, "disagree": 0}, "mean_difference": 0.19, "mean_absolute_difference_as_percent_of_the_mean_size": 12.7, "mean_absolute_difference_in_changes_between_members_as_percent_of_their_mean_size": 22.9}, "ωB97M-V on a cluster against r²SCAN+rVV10": {"on_each_member's_sign": {"agree": 3, "disagree": 0}, "on_each_pair's_order": {"agree": 3, "disagree": 0}, "mean_difference": 0.0667, "mean_absolute_difference_as_percent_of_the_mean_size": 4.4, "mean_absolute_difference_in_changes_between_members_as_percent_of_their_mean_size": 20.0}}}, {"quantity": "the largest rise on the whole way from the reactants to the products, any desorption included, in eV", "methods_and_checks": ["Plane-wave PAW DFT on slabs in VASP 6.6.1, with no zero-point terms. A learned potential proposed the structures, r²SCAN+rVV10 converged them, and any other method is a single point on those. Where 17 saddles from the same search were set against experiments, mostly for small molecules on silicon and metals, r²SCAN+rVV10's energy from the gas was off by 0.38 eV on average (70% of their mean size), and too low in 16. Against seven measured activation energies of eliminations from silanes, halodisilanes and germanes in the gas, r²SCAN+rVV10 with zero-point terms was off by 0.18 eV on average (8%), and missed our mark on the changes between like reactions (0.28 eV off, or about 100% of their mean size). On those molecules ωB97M-V (7%) and CCSD(T) (5%) met our marks. The highest step of one atom's removal didn't predict the measured activation energies of eight whole etches of Si and SiO₂, and missed our mark. Three of those, all by halogens or their atoms, had a stage for which no path to a stable product was found, and the other five were off by 0.8 eV on average (about 80%). These checks, and any counts of repeated searches, are from calculations in our DFT code, another code. The quickest 26 of 28 steps that were searched afresh in both codes had the same sort of outcome, though in one a search found only a part of the path. Their r²SCAN+rVV10 barriers and other energies differed by a mean 0.018 eV (under 2%), and by at most 0.05 eV but for two reaction energies (0.13 and 0.28 eV), whose searches probably found different products. The other 2 weren't compared. RPBE has no dispersion term, so can put a state that dispersion binds, as it does a large adsorbed molecule, far too high. The methods' agreement is therefore also counted without it. A value “on a cluster” is a hybrid's on the slab, corrected to the named method on a cluster that is cut from it, and so isn't independent of that hybrid's."], "members": [{"member": "amorphous SiO₂ with 4.1 OH per nm²; site 1; (*O)₂SiCl₂; bond to *O (a back bond)", "note": "Its own record lists a doubt.", "r²SCAN+rVV10": 1.43, "CCSD(T) on a cluster": 1.66, "HSE06-D3(BJ)": 1.52, "rev-vdW-DF2": 1.34, "RPBE": 1.52, "ωB97M-V on a cluster": 1.53}, {"member": "α-cristobalite SiO₂(101) with 4.9 Cl per nm²; site 1; (*O)₂SiCl₂; bond to *O (a back bond)", "r²SCAN+rVV10": 1.36, "CCSD(T) on a cluster": 1.51, "HSE06-D3(BJ)": 1.39, "rev-vdW-DF2": 1.25, "RPBE": 1.54, "ωB97M-V on a cluster": 1.39}, {"member": "α-cristobalite SiO₂(101) with 4.9 single silanols per nm²; site 1; (*O)₂SiCl₂; bond to *O (a back bond)", "note": "Its own record lists a doubt.", "r²SCAN+rVV10": 1.71, "CCSD(T) on a cluster": 1.9, "HSE06-D3(BJ)": 1.77, "rev-vdW-DF2": 1.62, "RPBE": 1.75, "ωB97M-V on a cluster": 1.78}, {"member": "β-Si₃N₄(0001) with 6.0 Cl and 6.0 NH per nm²; site 1; (*N)₂SiCl₂; bond to *N (a back bond)", "note": "Its own record lists a doubt. It counts from an adsorbed form off the path, in which the gas lies 6.5 Å from the nearest of the surface's reacting atoms, and 0.56 eV of it in r²SCAN+rVV10 is only the rise from there to the path's start. In its product the site's dative bond has parted too. The last earlier step costs about 1 eV or more in r²SCAN+rVV10, and the values here include the relief of any strain that it left.", "r²SCAN+rVV10": 0.62, "HSE06-D3(BJ)": 0.83, "rev-vdW-DF2": 0.64, "RPBE": 1.16}], "agreement": {"margin": 0.03, "all methods but CCSD(T) on a cluster and RPBE and ωB97M-V on a cluster": {"on_each_member's_sign": {"agree": 4, "disagree": 0}, "on_each_pair's_order": {"agree": 6, "disagree": 0}}, "all methods": {"on_each_member's_sign": {"agree": 4, "disagree": 0}, "on_each_pair's_order": {"agree": 5, "disagree": 0, "too_close_to_tell": 1}}, "HSE06-D3(BJ) against r²SCAN+rVV10": {"on_each_member's_sign": {"agree": 4, "disagree": 0}, "on_each_pair's_order": {"agree": 6, "disagree": 0}, "mean_difference": 0.0975, "mean_absolute_difference_as_percent_of_the_mean_size": 7.6, "mean_absolute_difference_in_changes_between_members_as_percent_of_their_mean_size": 17.1}, "rev-vdW-DF2 against r²SCAN+rVV10": {"on_each_member's_sign": {"agree": 4, "disagree": 0}, "on_each_pair's_order": {"agree": 6, "disagree": 0}, "mean_difference": -0.0675, "mean_absolute_difference_as_percent_of_the_mean_size": 6.1, "mean_absolute_difference_in_changes_between_members_as_percent_of_their_mean_size": 11.7}, "RPBE against r²SCAN+rVV10": {"on_each_member's_sign": {"agree": 4, "disagree": 0}, "on_each_pair's_order": {"agree": 5, "disagree": 0, "too_close_to_tell": 1}, "mean_difference": 0.212, "mean_absolute_difference_as_percent_of_the_mean_size": 16.6, "mean_absolute_difference_in_changes_between_members_as_percent_of_their_mean_size": 47.6}, "CCSD(T) on a cluster against r²SCAN+rVV10": {"on_each_member's_sign": {"agree": 3, "disagree": 0}, "on_each_pair's_order": {"agree": 3, "disagree": 0}, "mean_difference": 0.19, "mean_absolute_difference_as_percent_of_the_mean_size": 12.7, "mean_absolute_difference_in_changes_between_members_as_percent_of_their_mean_size": 22.9}, "ωB97M-V on a cluster against r²SCAN+rVV10": {"on_each_member's_sign": {"agree": 3, "disagree": 0}, "on_each_pair's_order": {"agree": 3, "disagree": 0}, "mean_difference": 0.0667, "mean_absolute_difference_as_percent_of_the_mean_size": 4.4, "mean_absolute_difference_in_changes_between_members_as_percent_of_their_mean_size": 20.0}}}, {"quantity": "the saddle's energy from the gas, in eV", "methods_and_checks": ["Plane-wave PAW DFT on slabs in VASP 6.6.1, with no zero-point terms. A learned potential proposed the structures, r²SCAN+rVV10 converged them, and any other method is a single point on those. Where 17 saddles from the same search were set against experiments, mostly for small molecules on silicon and metals, r²SCAN+rVV10's energy from the gas was off by 0.38 eV on average (70% of their mean size), and too low in 16. Against seven measured activation energies of eliminations from silanes, halodisilanes and germanes in the gas, r²SCAN+rVV10 with zero-point terms was off by 0.18 eV on average (8%), and missed our mark on the changes between like reactions (0.28 eV off, or about 100% of their mean size). On those molecules ωB97M-V (7%) and CCSD(T) (5%) met our marks. The highest step of one atom's removal didn't predict the measured activation energies of eight whole etches of Si and SiO₂, and missed our mark. Three of those, all by halogens or their atoms, had a stage for which no path to a stable product was found, and the other five were off by 0.8 eV on average (about 80%). These checks, and any counts of repeated searches, are from calculations in our DFT code, another code. The quickest 26 of 28 steps that were searched afresh in both codes had the same sort of outcome, though in one a search found only a part of the path. Their r²SCAN+rVV10 barriers and other energies differed by a mean 0.018 eV (under 2%), and by at most 0.05 eV but for two reaction energies (0.13 and 0.28 eV), whose searches probably found different products. The other 2 weren't compared. RPBE has no dispersion term, so can put a state that dispersion binds, as it does a large adsorbed molecule, far too high. The methods' agreement is therefore also counted without it. A value “on a cluster” is a hybrid's on the slab, corrected to the named method on a cluster that is cut from it, and so isn't independent of that hybrid's."], "members": [{"member": "amorphous SiO₂ with 4.1 OH per nm²; site 1; (*O)₂SiCl₂; bond to *O (a back bond)", "note": "Its own record lists a doubt.", "r²SCAN+rVV10": 0.73, "CCSD(T) on a cluster": 1.04, "HSE06-D3(BJ)": 0.9, "rev-vdW-DF2": 0.7, "RPBE": 1.23, "ωB97M-V on a cluster": 0.9}, {"member": "α-cristobalite SiO₂(101) with 4.9 Cl per nm²; site 1; (*O)₂SiCl₂; bond to *O (a back bond)", "r²SCAN+rVV10": 1.08, "CCSD(T) on a cluster": 1.35, "HSE06-D3(BJ)": 1.21, "rev-vdW-DF2": 1.06, "RPBE": 1.54, "ωB97M-V on a cluster": 1.21}, {"member": "α-cristobalite SiO₂(101) with 4.9 single silanols per nm²; site 1; (*O)₂SiCl₂; bond to *O (a back bond)", "note": "Its own record lists a doubt.", "r²SCAN+rVV10": 1.0, "CCSD(T) on a cluster": 1.27, "HSE06-D3(BJ)": 1.13, "rev-vdW-DF2": 0.98, "RPBE": 1.38, "ωB97M-V on a cluster": 1.13}, {"member": "β-Si₃N₄(0001) with 6.0 Cl and 6.0 NH per nm²; site 1; (*N)₂SiCl₂; bond to *N (a back bond)", "note": "Its own record lists a doubt. In its product the site's dative bond has parted too. The last earlier step costs about 1 eV or more in r²SCAN+rVV10, and the values here include the relief of any strain that it left.", "r²SCAN+rVV10": 0.43, "CCSD(T) on a cluster": 0.75, "HSE06-D3(BJ)": 0.66, "rev-vdW-DF2": 0.47, "RPBE": 1.13, "ωB97M-V on a cluster": 0.64}], "agreement": {"margin": 0.03, "all methods but CCSD(T) on a cluster and RPBE and ωB97M-V on a cluster": {"on_each_member's_sign": {"agree": 4, "disagree": 0}, "on_each_pair's_order": {"agree": 6, "disagree": 0}}, "all methods": {"on_each_member's_sign": {"agree": 4, "disagree": 0}, "on_each_pair's_order": {"agree": 6, "disagree": 0}}, "HSE06-D3(BJ) against r²SCAN+rVV10": {"on_each_member's_sign": {"agree": 4, "disagree": 0}, "on_each_pair's_order": {"agree": 6, "disagree": 0}, "mean_difference": 0.165, "mean_absolute_difference_as_percent_of_the_mean_size": 20.4, "mean_absolute_difference_in_changes_between_members_as_percent_of_their_mean_size": 15.3}, "rev-vdW-DF2 against r²SCAN+rVV10": {"on_each_member's_sign": {"agree": 4, "disagree": 0}, "on_each_pair's_order": {"agree": 6, "disagree": 0}, "mean_difference": -0.0075, "mean_absolute_difference_as_percent_of_the_mean_size": 3.4, "mean_absolute_difference_in_changes_between_members_as_percent_of_their_mean_size": 9.5}, "CCSD(T) on a cluster against r²SCAN+rVV10": {"on_each_member's_sign": {"agree": 4, "disagree": 0}, "on_each_pair's_order": {"agree": 6, "disagree": 0}, "mean_difference": 0.293, "mean_absolute_difference_as_percent_of_the_mean_size": 36.1, "mean_absolute_difference_in_changes_between_members_as_percent_of_their_mean_size": 8.6}, "RPBE against r²SCAN+rVV10": {"on_each_member's_sign": {"agree": 4, "disagree": 0}, "on_each_pair's_order": {"agree": 6, "disagree": 0}, "mean_difference": 0.51, "mean_absolute_difference_as_percent_of_the_mean_size": 63.0, "mean_absolute_difference_in_changes_between_members_as_percent_of_their_mean_size": 45.0}, "ωB97M-V on a cluster against r²SCAN+rVV10": {"on_each_member's_sign": {"agree": 4, "disagree": 0}, "on_each_pair's_order": {"agree": 6, "disagree": 0}, "mean_difference": 0.16, "mean_absolute_difference_as_percent_of_the_mean_size": 19.8, "mean_absolute_difference_in_changes_between_members_as_percent_of_their_mean_size": 12.6}}}, {"quantity": "the adsorption energy, in eV", "methods_and_checks": ["Plane-wave PAW DFT on slabs in VASP 6.6.1, with no zero-point terms. A learned potential proposed the structures, r²SCAN+rVV10 converged them, and any other method is a single point on those. Where 17 saddles from the same search were set against experiments, mostly for small molecules on silicon and metals, r²SCAN+rVV10's energy from the gas was off by 0.38 eV on average (70% of their mean size), and too low in 16. Against seven measured activation energies of eliminations from silanes, halodisilanes and germanes in the gas, r²SCAN+rVV10 with zero-point terms was off by 0.18 eV on average (8%), and missed our mark on the changes between like reactions (0.28 eV off, or about 100% of their mean size). On those molecules ωB97M-V (7%) and CCSD(T) (5%) met our marks. The highest step of one atom's removal didn't predict the measured activation energies of eight whole etches of Si and SiO₂, and missed our mark. Three of those, all by halogens or their atoms, had a stage for which no path to a stable product was found, and the other five were off by 0.8 eV on average (about 80%). These checks, and any counts of repeated searches, are from calculations in our DFT code, another code. The quickest 26 of 28 steps that were searched afresh in both codes had the same sort of outcome, though in one a search found only a part of the path. Their r²SCAN+rVV10 barriers and other energies differed by a mean 0.018 eV (under 2%), and by at most 0.05 eV but for two reaction energies (0.13 and 0.28 eV), whose searches probably found different products. The other 2 weren't compared. RPBE has no dispersion term, so can put a state that dispersion binds, as it does a large adsorbed molecule, far too high. The methods' agreement is therefore also counted without it. A value “on a cluster” is a hybrid's on the slab, corrected to the named method on a cluster that is cut from it, and so isn't independent of that hybrid's."], "members": [{"member": "amorphous SiO₂ with 4.1 OH per nm²; site 1; (*O)₂SiCl₂; bond to *O (a back bond)", "note": "Its own record lists a doubt.", "r²SCAN+rVV10": -0.7, "CCSD(T) on a cluster": -0.62, "HSE06-D3(BJ)": -0.63, "rev-vdW-DF2": -0.64, "RPBE": -0.3, "ωB97M-V on a cluster": -0.63}, {"member": "α-cristobalite SiO₂(101) with 4.9 Cl per nm²; site 1; (*O)₂SiCl₂; bond to *O (a back bond)", "r²SCAN+rVV10": -0.28, "CCSD(T) on a cluster": -0.16, "HSE06-D3(BJ)": -0.18, "rev-vdW-DF2": -0.19, "RPBE": 0.17, "ωB97M-V on a cluster": -0.18}, {"member": "α-cristobalite SiO₂(101) with 4.9 single silanols per nm²; site 1; (*O)₂SiCl₂; bond to *O (a back bond)", "note": "Its own record lists a doubt.", "r²SCAN+rVV10": -0.7, "CCSD(T) on a cluster": -0.63, "HSE06-D3(BJ)": -0.64, "rev-vdW-DF2": -0.65, "RPBE": -0.37, "ωB97M-V on a cluster": -0.65}, {"member": "β-Si₃N₄(0001) with 6.0 Cl and 6.0 NH per nm²; site 1; (*N)₂SiCl₂; bond to *N (a back bond)", "note": "Its own record lists a doubt. In its product the site's dative bond has parted too.", "r²SCAN+rVV10": -0.2, "HSE06-D3(BJ)": -0.16, "rev-vdW-DF2": -0.17, "RPBE": 0.02}], "agreement": {"margin": 0.03, "all methods but CCSD(T) on a cluster and RPBE and ωB97M-V on a cluster": {"on_each_member's_sign": {"agree": 4, "disagree": 0}, "on_each_pair's_order": {"agree": 4, "disagree": 0, "too_close_to_tell": 2}}, "all methods": {"on_each_member's_sign": {"agree": 2, "disagree": 1, "too_close_to_tell": 1}, "on_each_pair's_order": {"agree": 4, "disagree": 1, "too_close_to_tell": 1}}, "HSE06-D3(BJ) against r²SCAN+rVV10": {"on_each_member's_sign": {"agree": 4, "disagree": 0}, "on_each_pair's_order": {"agree": 4, "disagree": 0, "too_close_to_tell": 2}, "mean_difference": 0.0675, "mean_absolute_difference_as_percent_of_the_mean_size": 14.4, "mean_absolute_difference_in_changes_between_members_as_percent_of_their_mean_size": 9.9}, "rev-vdW-DF2 against r²SCAN+rVV10": {"on_each_member's_sign": {"agree": 4, "disagree": 0}, "on_each_pair's_order": {"agree": 4, "disagree": 0, "too_close_to_tell": 2}, "mean_difference": 0.0575, "mean_absolute_difference_as_percent_of_the_mean_size": 12.2, "mean_absolute_difference_in_changes_between_members_as_percent_of_their_mean_size": 9.9}, "RPBE against r²SCAN+rVV10": {"on_each_member's_sign": {"agree": 2, "disagree": 1, "too_close_to_tell": 1}, "on_each_pair's_order": {"agree": 4, "disagree": 1, "too_close_to_tell": 1}, "mean_difference": 0.35, "mean_absolute_difference_as_percent_of_the_mean_size": 74.5, "mean_absolute_difference_in_changes_between_members_as_percent_of_their_mean_size": 39.6}, "CCSD(T) on a cluster against r²SCAN+rVV10": {"on_each_member's_sign": {"agree": 3, "disagree": 0}, "on_each_pair's_order": {"agree": 2, "disagree": 0, "too_close_to_tell": 1}, "mean_difference": 0.09, "mean_absolute_difference_as_percent_of_the_mean_size": 16.1, "mean_absolute_difference_in_changes_between_members_as_percent_of_their_mean_size": 11.9}, "ωB97M-V on a cluster against r²SCAN+rVV10": {"on_each_member's_sign": {"agree": 3, "disagree": 0}, "on_each_pair's_order": {"agree": 2, "disagree": 0, "too_close_to_tell": 1}, "mean_difference": 0.0733, "mean_absolute_difference_as_percent_of_the_mean_size": 13.1, "mean_absolute_difference_in_changes_between_members_as_percent_of_their_mean_size": 11.9}}}, {"quantity": "the reaction energy, in eV", "methods_and_checks": ["Plane-wave PAW DFT on slabs in VASP 6.6.1, with no zero-point terms. A learned potential proposed the structures, r²SCAN+rVV10 converged them, and any other method is a single point on those. Where 17 saddles from the same search were set against experiments, mostly for small molecules on silicon and metals, r²SCAN+rVV10's energy from the gas was off by 0.38 eV on average (70% of their mean size), and too low in 16. Against seven measured activation energies of eliminations from silanes, halodisilanes and germanes in the gas, r²SCAN+rVV10 with zero-point terms was off by 0.18 eV on average (8%), and missed our mark on the changes between like reactions (0.28 eV off, or about 100% of their mean size). On those molecules ωB97M-V (7%) and CCSD(T) (5%) met our marks. The highest step of one atom's removal didn't predict the measured activation energies of eight whole etches of Si and SiO₂, and missed our mark. Three of those, all by halogens or their atoms, had a stage for which no path to a stable product was found, and the other five were off by 0.8 eV on average (about 80%). These checks, and any counts of repeated searches, are from calculations in our DFT code, another code. The quickest 26 of 28 steps that were searched afresh in both codes had the same sort of outcome, though in one a search found only a part of the path. Their r²SCAN+rVV10 barriers and other energies differed by a mean 0.018 eV (under 2%), and by at most 0.05 eV but for two reaction energies (0.13 and 0.28 eV), whose searches probably found different products. The other 2 weren't compared. RPBE has no dispersion term, so can put a state that dispersion binds, as it does a large adsorbed molecule, far too high. The methods' agreement is therefore also counted without it. A value “on a cluster” is a hybrid's on the slab, corrected to the named method on a cluster that is cut from it, and so isn't independent of that hybrid's."], "members": [{"member": "amorphous SiO₂ with 4.1 OH per nm²; site 1; (*O)₂SiCl₂; bond to *O (a back bond)", "note": "Its own record lists a doubt.", "r²SCAN+rVV10": -0.75, "CCSD(T) on a cluster": -0.6, "HSE06-D3(BJ)": -0.61, "rev-vdW-DF2": -0.69, "RPBE": -0.58, "ωB97M-V on a cluster": -0.65}, {"member": "α-cristobalite SiO₂(101) with 4.9 Cl per nm²; site 1; (*O)₂SiCl₂; bond to *O (a back bond)", "note": "It's to the lowest product found, which is at another bond or site than the path. The path's own is +0.19 eV in r²SCAN+rVV10.", "r²SCAN+rVV10": -0.64, "HSE06-D3(BJ)": -0.52, "rev-vdW-DF2": -0.55, "RPBE": -0.43}, {"member": "α-cristobalite SiO₂(101) with 4.9 single silanols per nm²; site 1; (*O)₂SiCl₂; bond to *O (a back bond)", "note": "Its own record lists a doubt. It's to the lowest product found, which is at another bond or site than the path. The path's own is -0.05 eV in r²SCAN+rVV10.", "r²SCAN+rVV10": -0.55, "HSE06-D3(BJ)": -0.43, "rev-vdW-DF2": -0.48, "RPBE": -0.45}, {"member": "β-Si₃N₄(0001) with 6.0 Cl and 6.0 NH per nm²; site 1; (*N)₂SiCl₂; bond to *N (a back bond)", "note": "Its own record lists a doubt. It's to the lowest product found. The path's own is -2.03 eV in r²SCAN+rVV10. The lowest product also has Si85–N99 parted, which its energy includes. The last earlier step costs about 1 eV or more in r²SCAN+rVV10, and the values here include the relief of any strain that it left.", "r²SCAN+rVV10": -2.27, "HSE06-D3(BJ)": -1.91, "rev-vdW-DF2": -2.02, "RPBE": -2.28}], "agreement": {"margin": 0.03, "all methods but CCSD(T) on a cluster and RPBE and ωB97M-V on a cluster": {"on_each_member's_sign": {"agree": 4, "disagree": 0}, "on_each_pair's_order": {"agree": 6, "disagree": 0}}, "all methods": {"on_each_member's_sign": {"agree": 4, "disagree": 0}, "on_each_pair's_order": {"agree": 5, "disagree": 0, "too_close_to_tell": 1}}, "HSE06-D3(BJ) against r²SCAN+rVV10": {"on_each_member's_sign": {"agree": 4, "disagree": 0}, "on_each_pair's_order": {"agree": 6, "disagree": 0}, "mean_difference": 0.185, "mean_absolute_difference_as_percent_of_the_mean_size": 17.6, "mean_absolute_difference_in_changes_between_members_as_percent_of_their_mean_size": 14.0}, "rev-vdW-DF2 against r²SCAN+rVV10": {"on_each_member's_sign": {"agree": 4, "disagree": 0}, "on_each_pair's_order": {"agree": 6, "disagree": 0}, "mean_difference": 0.118, "mean_absolute_difference_as_percent_of_the_mean_size": 11.2, "mean_absolute_difference_in_changes_between_members_as_percent_of_their_mean_size": 11.2}, "RPBE against r²SCAN+rVV10": {"on_each_member's_sign": {"agree": 4, "disagree": 0}, "on_each_pair's_order": {"agree": 5, "disagree": 0, "too_close_to_tell": 1}, "mean_difference": 0.118, "mean_absolute_difference_as_percent_of_the_mean_size": 11.6, "mean_absolute_difference_in_changes_between_members_as_percent_of_their_mean_size": 13.9}}}]}